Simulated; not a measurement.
{"formula": "Cs2ZrMo3O12", "space_group": "C2/c", "property": "spin–orbit splittings at the band edges", "method": {"name": "r²SCAN with spin–orbit coupling", "program": "dft", "known_error": "In our tests on 11 semiconductors with no atom heavier than tellurium, r²SCAN's split-off energies were typically 5% under the measured ones (in Carrier and Wei, arXiv:cond-mat/0403409), while its gaps are usually too narrow, and its spin splittings have had only one test against measurement (Sakano et al., arXiv:1205.3005)."}, "notes": ["The bands, and so the gap, were made self-consistent with spin–orbit coupling, with no atom moved.", "The crystal has an inversion, which with time reversal keeps every level twofold, so no band's spins are split.", "Coordinates of k are in the reciprocal axes of the conventional cell.", "The remaining notes are on the crystal's structure and ground state.", "In a wide-gap oxide of Ti, V, Nb, Ta, Mo or W, the gap in r²SCAN is typically 0 to 15% below the measured edge of absorption, by our tests."], "structure": {"cell": {"a": 19.447, "b": 6.986, "c": 10.843, "beta": 105.52}, "sites": [["Cs", "8f", 0.1663, 0.4656, 0.0644], ["Zr", "4a", 0, 0, 0], ["Mo", "4e", 0, 0.6111, 0.25], ["Mo", "8f", 0.1311, 0.0966, 0.3207], ["O", "8f", 0.011, 0.2427, 0.8924], ["O", "8f", 0.074, 0.4672, 0.2684], ["O", "8f", 0.077, 0.1404, 0.4316], ["O", "8f", 0.0814, 0.0972, 0.1525], ["O", "8f", 0.1665, 0.1296, 0.8548], ["O", "8f", 0.2036, 0.2484, 0.3471]], "relaxed_in": "r²SCAN", "starting_structure": "a calculated one from the Materials Cloud three-dimensional crystals database, as copied in the data set Massive Atomic Diversity"}, "values": {"r²SCAN_gap_without_the_coupling_eV": 4.08, "r²SCAN_gap_with_the_coupling_eV": 4.07, "valence_top_at": "zone-boundary point k = (0.5, 0.5, −0.5)", "conduction_bottom_at": "zone-boundary point k = (1, 0, 0)", "valence_spin_splitting_meV": 0, "valence_spin_splitting_coefficient_α_eV_Å": 0, "conduction_spin_splitting_meV": 0, "conduction_spin_splitting_coefficient_α_eV_Å": 0}, "ground_state": {"method": "r²SCAN", "program": "dft", "energy_above_hull_meV_per_atom": 0, "magnetic_order": "none"}, "notes_on_the_results": {"notes": ["Without the coupling, neither edge is a threefold level that lies clear of the other bands, so no split-off energy is given."]}, "run_times": {"this_property": ["r²SCAN+SOC single point with band energies (36 atoms, 16 k-points, with a search for the band edges over many further k-points): 44 s on 16 vCPUs (AMD EPYC)."]}}